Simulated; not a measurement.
{"formula": "Na3Nd2PaTe6", "space_group": "C2/m", "property": "core-level shift in X-ray photoemission", "of": {"line": "Na 1s", "reference": "sodium, in space group 229"}, "method": {"name": "r²SCAN without spin–orbit coupling, with a core electron lifted to the Fermi level on one atom in a supercell of 48 atoms, and the valence electrons relaxed (ΔSCF). Our own script subtracts the reference crystal's result", "program": "VASP 6.6.1", "known_error": "Our only tests on magnets were ten lines of Fe, Co, Ni, NiO, Co₃Sn₂S₂, CuBi₂O₄ and VN (to which r²SCAN gives moments), of which divalent Cu's lay 1.5 eV below the measured one, and the others from 0.7 below to 0.4 above, while in ionic oxides without moments most lines were about 1 eV too high."}, "notes": ["The f states of Pa are treated as ordinary bands, without spin–orbit coupling or a correction for their correlation. If they lie at the Fermi level, both the hole's screening and the energy, which is counted from there, are less sure than usual.", "The sites of Na are numbered as the structure lists them, and a value without a site is the mean over its atoms.", "A positive shift is a higher binding energy than the reference's. The initial-state part is from the level's depth in the ground state, and the screening part is positive where the hole is screened less well than in the reference. Satellites, vibrations and surfaces are left out.", "The level's depth is from the crystal's own cell, and the screening part from two runs of the supercell with the same settings, with the hole and without. There the hole's atom is a species of its own, and the others may have softer PAW files.", "The reference was calculated at its measured structure.", "The remaining notes are on the crystal's structure and ground state.", "Few compounds of Pa have been made, so a missing competing phase is likelier than usual.", "Nd is calculated as trivalent, with its 4f electrons held in the core, so their moment and levels are left out. Its PAW file is pslibrary's, regenerated with an added f projector that was set by agreement with VASP.", "A partly filled 5f shell has several states in r²SCAN, and a calculation can end in one that is up to 0.1 eV per atom above the lowest, with another gap and another ranking of the magnetic orders. In our tests, r²SCAN's volumes for metals with moments on uranium, plutonium or americium ran from 6% too small to 15% too large.", "The ground state's moments on protactinium are the spins alone, without the orbital moments that spin–orbit coupling brings. The real moments on protactinium, and their order, may be quite different, and in many such metals they vanish.", "DFT can miss strong correlation in the 5f bands of protactinium, so the real states at the Fermi level may be quite different.", "The ground state's values with spin–orbit coupling are our DFT code's without it, plus the changes that VASP finds in r²SCAN, since our DFT code can't add it with our PAW files that hold 4f electrons in the core.", "r²SCAN+rVV10 can give a metal moments that are too large, or that the real one lacks, and can choose the wrong order."], "caution": "The crystal's structure or ground state is in some doubt; see the notes after the results.", "structure": {"cell": {"a": 7.755, "b": 13.44, "c": 7.894, "beta": 109.13}, "sites": [["Na", "2a", 0, 0, 0], ["Na", "4g", 0, 0.3315, 0], ["Nd", "4h", 0, 0.1661, 0.5], ["Pa", "2d", 0, 0.5, 0.5], ["Te", "4i", 0.2531, 0, 0.7442], ["Te", "8j", 0.2456, 0.3355, 0.7443]], "relaxed_in": "r²SCAN+rVV10", "starting_structure": "a calculated one from the Alexandria database"}, "values": {"binding_energy_from_the_fermi_level_eV": 1072.99, "binding_energy_shift_eV": 1.19, "initial_state_part_eV": -0.09, "screening_part_eV": 1.28, "binding_energy_from_the_fermi_level_by_site_eV": {"Na1": 1073.0, "Na2": 1072.99}, "binding_energy_shift_by_site_eV": {"Na1": 1.2, "Na2": 1.19}, "initial_state_part_by_site_eV": {"Na1": -0.08, "Na2": -0.09}, "screening_part_by_site_eV": {"Na1": 1.28, "Na2": 1.29}, "counted_from": "the Fermi level", "reference_counted_from": "the Fermi level"}, "ground_state": {"method": "r²SCAN+rVV10", "program": "our DFT code", "energy_above_hull_meV_per_atom": 15, "magnetic_order_without_4f_moments": "ferromagnetic", "kind_of_order_is_decided_in_this_method": false}, "notes_on_the_results": {"notes": ["The spins were started in the crystal's ferromagnetic order. The reference, sodium, is calculated with no moments allowed, so any shift includes what the moments themselves do.", "The remaining notes are on the crystal's structure and ground state.", "The magnetic order is undecided, since the lowest states are too close to rank with confidence.", "Spin–orbit coupling takes the ground state's density of states at the Fermi level from 0.51 to 0.62 per eV per atom.", "Spin–orbit coupling takes the ground state's largest spin moment from 1.41 to 0.97 μB, as VASP has it in r²SCAN."]}, "run_times": {"this_property": ["VASP, r²SCAN ground state with its core levels, 2 runs: 8 s (1 atom, 18×18×18 k-mesh) and 66 min (24 atoms, 147 k-points, spin-polarised) on 16 vCPUs (AMD EPYC).", "VASP, r²SCAN ΔSCF core-level binding energy from a ground state and a core-hole run, 3 runs: from 1.8 min (27 atoms, 3×3×3 k-mesh) to 92 min (48 atoms, 18 k-points, spin-polarised) on 16 vCPUs (AMD EPYC), summing to 2.5 h.", "Together these used 58 vCPU-hours.", "Its runs, timed or not, include those on its reference."]}}